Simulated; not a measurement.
{"formula": "Ca2LaMn4AmO12", "space_group": "Pm", "property": "electric field gradients and quadrupole couplings", "method": {"name": "r²SCAN+U (U = 1.7 eV on Mn)", "program": "dft", "known_error": "In our tests on 74 crystals, none a known magnet or with a U, 83 quadrupole couplings lay typically 10% from the measured ones, but small ones can be far off, and in four salts with nearly degenerate d orbitals Fe's Mössbauer splittings were mostly 1.6 to 3 times too large."}, "notes": ["Spin–orbit coupling is left out, which can move the gradients at and beside Am. In our tests it moved some heavy elements' by next to nothing, and Bi's in Bi₂Se₃ by over half.", "The gradients are those of the magnetic state, whose order, uneven filling of the orbitals or slight distortion can give a site a gradient or an asymmetry that the structure's symmetry forbids. An NQR line leaves out the hyperfine field of that order, which would split it.", "The remaining notes are on the crystal's structure and ground state.", "Nearly all the compounds of Am from which the hull is built are copies of like elements' compounds, so a missing competing phase is likelier than usual.", "A partly filled 5f shell has several states in r²SCAN, and a calculation can end in one that is up to 0.1 eV per atom above the lowest, with another gap and another ranking of the magnetic orders. In our tests against measurement, r²SCAN bound trivalent americium too weakly, by about 0.8 eV for each Am atom, and tetravalent by 0.4. So it can make americium divalent where it really isn't.", "The ground state's moments on americium are the spins alone, without the orbital moments that spin–orbit coupling brings. In trivalent americium, the usual kind, the orbital moment cancels the spin, so americium may really have no moment.", "r²SCAN puts the filled 5f levels of americium too high and the empty ones too low, which can close a gap, and then makes its magnetic order unreliable.", "r²SCAN+U can choose the wrong magnetic order, or give one to a crystal that really has none."], "caution": "Some of these results are doubtful; see the notes after them.", "structure": {"cell": {"a": 5.381, "b": 7.659, "c": 5.428, "beta": 90.59}, "sites": [["Ca", "1a", 0, 0, 0], ["Ca", "1b", 0.5008, 0.5, 0.4193], ["La", "1a", 0.5129, 0, 0.4908], ["Mn", "2c", 0.007, 0.2522, 0.4588], ["Mn", "2c", 0.5072, 0.2512, 0.9603], ["Am", "1b", 0.0096, 0.5, 0.9246], ["O", "1a", 0.0658, 0, 0.4442], ["O", "1a", 0.4383, 0, 0.9512], ["O", "1b", 0.5798, 0.5, 0.9768], ["O", "1b", 0.9375, 0.5, 0.4749], ["O", "2c", 0.2145, 0.288, 0.1655], ["O", "2c", 0.2968, 0.2899, 0.6701], ["O", "2c", 0.7176, 0.2194, 0.2487], ["O", "2c", 0.7999, 0.2187, 0.7538]], "relaxed_in": "r²SCAN+U (U = 1.7 eV on Mn)", "starting_structure": "a guess, made by putting other elements into another crystal's structure, with its cell estimated from like compounds, by learned potentials and a fit to DFT's volumes"}, "values": {"sites": null}, "ground_state": {"method": "r²SCAN+U", "program": "dft", "energy_above_hull_meV_per_atom": 18, "magnetic_order": "ferromagnetic", "kind_of_order_is_decided_in_this_method": false}, "notes_on_the_results": {"notes": ["The gradients are for atoms at rest. Vzz is the tensor's principal value of largest size, in 10²¹ V/m², and η its asymmetry. C_Q is the size of eQVzz/h, for ⁵⁵Mn, which has spin 5/2 and Q = +330 mb (Stone, IAEA, INDC(NDS)-0833, 2021). A site's number counts its element's sites in the structure's order. None is given as a value, since a gradient at Mn didn't settle.", "The gradient at Mn1 didn't settle, since its Vzz of about −0.40 changes by 0.11 on a coarser mesh of k-points.", "At Mn2, Vzz = +0.37 at 76° to its shortest bond (to O) and η = 0.41, so ⁵⁵Mn has C_Q = 2.97 MHz and its highest NQR line at 0.863 MHz. A coarser mesh of k-points changes it by 18%.", "By Löwdin's projections, Mn2's d orbitals hold 5.02 electrons, and dxy + dx²−y² − (dxz + dyz)/2 − dz² is 0.00, with z along the axis of Vzz. These counts move charge from anions to cations, so they compare only between sites with like neighbours, and to about 0.03 electron. A positive imbalance makes Vzz more positive, but uneven p orbitals, which aren't counted, often outweigh it.", "Vzz at other sites: Ca1 +1.94 (with η = 0.95, so of unsure sign), Ca2 −2.32, La +11.3 (with η = 0.99, so of unsure sign), Am −29.1, O1 +9.01, O2 +9.07, O3 +8.87, O4 +8.96, O5 +8.35, O6 +8.77, O7 +9.09, O8 +8.58. Vzz at Am is unsure, since the f shell may be partly filled, and this calculation can't be relied on for which of its orbitals are filled.", "At another element's site that isn't called unsure, a coarser mesh of k-points may change the gradient by up to a quarter, or by 0.04 × 10²¹ V/m² where it is small.", "The remaining notes are on the crystal's structure and ground state.", "The magnetic order is undecided, since the lowest states are too close to rank with confidence.", "The electrons with a U may settle in several states, and this is the lowest that a search found in this cell.", "The crystal comes out as a metal with its U, which suits insulators: a U favours moments, and an order of charges or orbitals that would open a gap can be missed."]}, "run_times": {"this_property": ["r²SCAN+U single point with electric field gradients, 2 runs (20 atoms, spin-polarised): 83 s (392 k-points) and 6.4 min (840 k-points) on 16 vCPUs.", "r²SCAN+U single point (20 atoms, 392 k-points, spin-polarised): 4.7 min on 16 vCPUs (Intel Xeon).", "Together these used 3.3 vCPU-hours."]}}